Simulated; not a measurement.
{"formula": "SrTaO2N", "space_group": "C222_1", "property": "orbital make-up of the electronic states", "method": {"name": "r²SCAN, with Löwdin's projections of the states", "program": "our DFT code", "known_error": "In our tests on 61 crystals, our DFT code and VASP agreed within 0.05 eV on a centre and 1 point on a share nine times in ten, but another choice of orbitals often changes a share by 10 to 60% of itself, and typically moves a centre by 0.1 eV, or by 0.3 for an early metal's d and 0.7 for a metal's p."}, "notes": ["Our DFT code projects the states on free atoms' orbitals, made orthogonal by Löwdin's method, and our own script averages over energy, so counts and shares are approximate.", "A shell's centre is the mean energy of the middle 80% of its filled states, over all its element's atoms, and its marks are the means around their 10% and 90% points. Its count includes its share of the bonds, so a formally empty shell has one too.", "What a shell has below the lowest energy that is counted, as in the 2s bands of N, O and F, is left out, so its count can be short.", "Energies are from the valence-band top, and states are counted down to −12 eV. A shell may have gaps between its marks, so its centre is a mean and needn't be a level. Weight in a distant band can pull a mark far out, and the centre too.", "The shares of the highest filled and the lowest empty state are means over any states that are degenerate with them. Those within 0.3 eV can differ, since a flatter band nearby can outweigh that state.", "The rest of the states lies in shells that aren't named, such as most elements' outer s, or in no orbital, as between the atoms. Most metals' empty p shells aren't projected on, so their neighbours' counts and shares take in part of that weight.", "The empty d shell of Sr is projected on for the shares, and not for the counts.", "The d shell of Sr is wide enough to take in part of the neighbours' states, so its weight in the filled states can be too high.", "These states are calculated without spin–orbit coupling, which would split Ta 5d.", "The remaining notes are on the crystal's structure and ground state.", "The gap in r²SCAN is typically 20 to 30% too narrow, by our tests.", "With spin–orbit coupling a gap in r²SCAN is usually too narrow, so it needn't be nearer the real one than the gap without."], "values": {"filled_shells": {"Ta 5d": {"electrons_per_atom": 2.5, "centre_eV": -4.31, "lower_mark_eV": -5.9, "upper_mark_eV": -1.9}, "O 2p": {"electrons_per_atom": 5.1, "centre_eV": -3.7, "lower_mark_eV": -5.7, "upper_mark_eV": -1.7}, "N 2p": {"electrons_per_atom": 4.3, "centre_eV": -2.35, "lower_mark_eV": -4.8, "upper_mark_eV": -0.7}}, "shares_within_0.3_eV_of_the_valence_band_top_percent": {"N 2p": 73, "O 2p": 17, "Sr 4d": 5, "Ta 5d": 3, "the rest": 2}, "shares_within_0.3_eV_of_the_conduction_band_bottom_percent": {"Ta 5d": 89, "Sr 4d": 5, "O 2p": 3, "N 2p": 2, "the rest": 1}, "shares_of_the_highest_filled_state_percent": {"N 2p": 75, "O 2p": 18, "Sr 4d": 5, "Ta 5d": 1, "the rest": 1}, "shares_of_the_lowest_empty_state_percent": {"Ta 5d": 84, "N 2p": 7, "Sr 4d": 5, "O 2p": 3, "the rest": 1}}, "structure": {"cell": {"a": 7.966, "b": 8.061, "c": 8.138}, "sites": [["Sr", "8c", 0.2427, 0.0011, 0.2494], ["Ta", "8c", 0.0008, 0.2586, 0.9912], ["O", "4a", 0.9606, 0, 0], ["O", "4b", 0, 0.2375, 0.25], ["O", "8c", 0.249, 0.2124, 0.9997], ["N", "4a", 0.5342, 0, 0], ["N", "4b", 0, 0.7558, 0.25]], "relaxed_in": "r²SCAN", "starting_structure": "a calculated one from the Open Quantum Materials Database"}, "ground_state": {"method": "r²SCAN", "program": "our DFT code", "energy_above_hull_meV_per_atom": 0, "magnetic_order": "none"}, "run_times": {"this_property": ["Our DFT code, r²SCAN single point with density of states, 2 runs (20 atoms, 75 k-points, 700-point k-mesh for the density of states): 79 to 86 s each on 16 vCPUs (Intel Xeon).", "Of these, the runs added for the analysis of the shells (methods run: r²SCAN) used 21 vCPU-minutes.", "Of these, the runs added for the analysis of the band edges (methods run: r²SCAN) used 23 vCPU-minutes.", "A calculation may also rest on runs that weren't added for it."]}}